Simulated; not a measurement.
{"step": "cyclo[C(CH2CH3)(O)CHCHCHCH]* → CH3CH2C(O)CHCHCHCH*", "face": "Co(0001)", "about": "Part of a network of reactions for the thermal atomic layer deposition of Co on itself. The slab was cut from the crystal at rev-vdW-DF2's lattice (a = 2.478, c = 4.003 Å), and is 6.0 Å thick, with its lowest 50% of atoms held. It's a magnet in rev-vdW-DF2, with up to 1.7 μB on an atom, and the learned potentials that proposed its structures take no spin. In rev-vdW-DF2's tests of this slab with Cl, CO and an adatom, a finer k-mesh than the energies' moved an energy of adsorption by up to 0.02 eV (1.2%), a wider cell (where the site was the same) by 0.01 eV (0.7%), and more held layers by 0.02 eV (0.9%), where the percentages are of those energies' mean size. r²SCAN+rVV10 makes the clean slab a stronger magnet than rev-vdW-DF2 does (1.80 μB an atom against 1.67), and can stand apart on it: counted from CH₄ and H₂, it puts a C atom 0.67 eV higher, against at most 0.13 on the pure metals without spin.", "method": "Plane-wave PAW DFT in our DFT code. rev-vdW-DF2 made the structures and vibrations, from starts that learned potentials proposed, and r²SCAN+rVV10, optB88-vdW and RPBE are single points on those structures. optB88-vdW is close kin to rev-vdW-DF2, so their agreement shows little, and RPBE has no dispersion, so it binds large fragments too weakly. A star marks what is adsorbed. Each fragment is alone in its cell on a clean face, where a film that grows is crowded and rough. Energies are electronic, with no zero-point energy unless they say so. The slab is Co64, with its lowest 32 atoms held, in a cell of 0.85 nm² by 25 Å, with a dipole correction. Its k-mesh is 2×2 shifted for structures and 3×3 shifted for energies, which are extrapolated from a Gaussian smearing of 0.2 eV. Each energy had a search for lower electronic states. rev-vdW-DF2's also tested for a magnet, and the other methods have spin only where it found one. Wavenumbers are with the slab held still, so by the reduced mass the stretch of a bond to one of its atoms is too low, by up to about half where that atom is much the lighter. Reactants and products are each at their lowest found, and apart, from runs that aren't among those timed here. Atoms count as bonded within 1.22 times the sum of their covalent radii plus 0.1 Å, and hollows of different stacking aren't told apart.", "search": "The learned potential PET-MAD began 18 scans and 40 guesses with the bonds half made, and refined the lowest, which it also tried at 24 other places. Another learned potential climbed from 32 copies of the lowest tops. DFT tried 4 of the lowest paths, and a lower one may exist. Moves between sites and conformers are taken to be faster than the step. One calculator jumped between all these structures, which is the likely cause of any warning on its trajectory's energy.", "known_errors": ["Against 15 barriers of small molecules on Ru, Rh, Ir and NiAl, derived from measurements (three are those of functionals that match molecular beams, one of them RPBE), the mean absolute error was 0.41 eV (46% of the mean size) in rev-vdW-DF2, 0.50 (55%) in r²SCAN+rVV10, 0.35 (39%) in optB88-vdW and 0.16 (18%) in RPBE. On average rev-vdW-DF2 put the 7 from the gas 0.56 eV (77%) too low, the 5 splittings on the surface 0.29 eV (31%) too low and the 3 recombinations 0.28 eV (22%) too high. In rev-vdW-DF2, 29 differences between them of over 0.2 eV (0.87 on average) were 58% off, and 86% had the right sign. So rev-vdW-DF2 missed our pass mark (0.2 eV and 25%, with differences under 50% off and 85% right in sign). RPBE met it. Trends between faces are barely tested. No measured case had a halogen, a precursor or a large ligand, or was on Mo or a silicide.", "A random 162 steps were searched again on PET-MAD alone, about three times as hard and from another seed. In rev-vdW-DF2 its top was over 0.1 eV lower (about 14% of a typical barrier) in 24, and that much higher in 11. Only 10 of the lower ones were converged saddles that lead to the products, and those were at most 0.5 eV lower.", "As a test of the program alone, VASP made r²SCAN+rVV10 single points on the same structures for 1099 steps of smaller fragments without spin. Its barriers differed from our DFT code's by a mean 0.004 eV (0.6% of their mean size), and by at most 0.03."], "outcome": "The top is a saddle that was converged on DFT's forces, with a negative curvature along its mode. DFT relaxations from its two sides gave the structures before and after it. Those could stop at 0.05 eV/Å, so either may be a shelf and no true minimum.", "top_above_the_reactants_eV": {"rev-vdW-DF2": 0.4, "r²SCAN+rVV10": 0.64, "optB88-vdW": 0.42, "RPBE": 0.54, "range": "0.24 eV, 48% of their mean size (0.24 eV without RPBE)"}, "reaction_energy_eV": {"rev-vdW-DF2": -0.19, "r²SCAN+rVV10": 0.3, "optB88-vdW": -0.19, "RPBE": -0.03, "range": "0.49 eV, 276% of their mean size (0.49 eV without RPBE)", "signs": "differ"}, "rates": {"about": "By transition-state theory, at kT/h over the highest in free energy of the top and the two sides, with no tunnelling, diffusion or count of equivalent paths. Where two fragments meet, a constant is per site, and is to be multiplied by both coverages. The adsorbate's atoms vibrate harmonically on a rigid slab, with imaginary modes and those under 50 cm⁻¹ raised to that, which understates the entropy of what is loosely bound.", "°C": [200, 300, 400], "forward": {"rev-vdW-DF2_zero_point_change_to_the_top_eV": -0.05, "rev-vdW-DF2_prefactor_over_the_top_at_300_°C_per_s": "5.5e+12", "log10_rate_constant_per_s": {"rev-vdW-DF2": [8.9, 9.6, 10.1], "r²SCAN+rVV10": [6.4, 7.5, 8.3], "optB88-vdW": [8.7, 9.5, 10.0], "RPBE": [7.4, 8.4, 9.1], "range": [2.5, 2.1, 1.8], "range_without_RPBE": [2.5, 2.1, 1.8]}}, "backward": {"rev-vdW-DF2_zero_point_change_to_the_top_eV": 0.02, "rev-vdW-DF2_prefactor_over_the_top_at_300_°C_per_s": "2.0e+12", "log10_rate_constant_per_s": {"rev-vdW-DF2": [5.8, 6.9, 7.7], "r²SCAN+rVV10": [8.4, 9.1, 9.6], "optB88-vdW": [5.6, 6.8, 7.6], "RPBE": [6.1, 7.1, 7.9], "range": [2.8, 2.3, 2.0], "range_without_RPBE": [2.8, 2.3, 2.0]}}}, "in_rev-vdW-DF2": {"apart": {"cyclo[C(CH2CH3)(O)CHCHCHCH]*": "C to 1 Co (×5); O to 3 Co", "CH3CH2C(O)CHCHCHCH*": "C to 3 Co; C to 1 Co (×4); O to 2 Co"}, "along_the_path": {"before": {"eV_against_the_top_on_the_structures_mesh": -0.42, "parting_C8–C16_Å": 1.57, "bonded": "O to 3 Co; C to 1 Co (×3); C to 2 Co"}, "top": {"eV_against_the_top_on_the_structures_mesh": 0.0, "parting_C8–C16_Å": 2.06, "bonded": "C to 1 Co (×4); O to 3 Co; C to 3 Co"}, "after": {"eV_against_the_top_on_the_structures_mesh": -0.34, "parting_C8–C16_Å": 2.59, "bonded": "C to 1 Co (×4); O to 2 Co; C to 3 Co"}}, "at_the_top": {"bonds_to_the_slab_Å": {"C8–Co(s)": [2.2], "O9–Co(s)": [2.0, 2.04, 2.16], "C10–Co(s)": [2.05], "C12–Co(s)": [2.2], "C14–Co(s)": [2.0], "C16–Co(s)": [2.03, 2.04, 2.15]}, "own_bonds_Å": {"C1–C5": 1.53, "C5–C8": 1.52, "C8–O9": 1.39, "C8–C10": 1.5, "C10–C12": 1.42, "C12–C14": 1.46, "C14–C16": 1.45}, "bader_charge_e": -1.09, "bader_charges_e": {"C1": 0.02, "C5": 0.06, "C8": 0.47, "O9": -1.08, "C10": -0.13, "C12": -0.12, "C14": -0.11, "C16": -0.4}, "work_function_eV": {"clean": 5.21, "with_it": 3.9}, "d_band_centre_of_the_bonded_atoms_when_clean_eV": -1.39, "moment_of_the_cell_μB": {"clean": 106.89, "with_it": 105.58}, "largest_move_of_a_slab_atom_Å": 0.16, "wavenumbers_cm-1": "188i 90 111 116 153 174 227 247 278 302 333 412 434 488 528 547 585 720 736 756 769 793 844 885 936 948 1008 1027 1044 1068 1088 1120 1121 1244 1276 1307 1319 1362 1367 1417 1439 1447 2772 2900 2937 2978 2999 3018 3025 3035 3061", "structure_Å": "C1 0.00 0.00 3.52; H2 -0.33 -0.95 3.08; H3 -0.46 0.81 2.94; H4 -0.39 0.05 4.55; C5 1.52 0.10 3.54; H6 1.86 1.03 4.03; H7 1.94 -0.74 4.12; C8 2.18 0.01 2.17; O9 1.76 -1.12 1.49; C10 3.68 0.16 2.10; H11 4.27 -0.63 2.56; C12 4.13 1.51 2.10; H13 5.10 1.80 2.51; C14 3.05 2.49 2.00; H15 3.10 3.41 2.59; C16 1.80 1.94 1.54; H17 0.88 2.36 2.03; Co(s) 1.66 0.53 0.09; Co(s) 2.98 -1.70 0.02; Co(s) 0.41 -1.66 0.05; Co(s) 4.23 0.50 0.15; Co(s) 2.92 2.71 0.02; Co(s) 0.44 2.65 0.03"}}, "run_times": ["a search for a fragment's poses with the learned potential PET-MAD (81 atoms): 724 s on 16 vCPUs (AMD EPYC).", "a search for a step's saddles with the learned potential PET-MAD (81 atoms): 1,916 s on 16 vCPUs (Intel Xeon).", "rev-vdW-DF2 search for a saddle and its ends in our DFT code, with the learned potential PET-MAD choosing the steps, 2 runs (81 atoms): 650 to 2,250 s each on 16 vCPUs (AMD EPYC, Intel Xeon).", "rev-vdW-DF2 relaxation of a slab in our DFT code (64 atoms): 82 s on 16 vCPUs (Intel Xeon).", "rev-vdW-DF2 single point on a slab in our DFT code, with a search for lower electronic states, 3 runs (64 to 81 atoms): 125 to 431 s each on 16 vCPUs (AMD EPYC, Intel Xeon).", "r²SCAN+rVV10 single point on a slab in our DFT code, with a search for lower electronic states, 2 runs (64 to 81 atoms): 301 to 1,135 s each on 16 vCPUs (AMD EPYC, Intel Xeon).", "optB88-vdW single point on a slab in our DFT code, with a search for lower electronic states, 2 runs (64 to 81 atoms): 136 to 247 s each on 16 vCPUs (AMD EPYC, Intel Xeon).", "RPBE single point on a slab in our DFT code, with a search for lower electronic states, 2 runs (64 to 81 atoms): 103 to 473 s each on 16 vCPUs (AMD EPYC, Intel Xeon).", "searches for saddles and their ends with a learned potential, and not DFT (81 atoms): 16 s on one shared H100.", "rev-vdW-DF2 force constants of an adsorbate by finite differences in our DFT code, 3 runs (81 atoms): 493 to 1,466 s each on 16 vCPUs (AMD EPYC, Intel Xeon)."]}